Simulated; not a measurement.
{"material": "GaN with Be on 12.5% of the cation sites and compensating vacancies on 4.17% of the N sites, stress-free", "series": ["Wurtzites with 6 Be on cation sites and 2 anion vacancies, in a cell of 48 formula units, stress-free: the host changes", "GaN with 6 X on cation sites and 2 anion vacancies, in a cell of 48 formula units, stress-free: the element X changes", "GaN with 3n Be on cation sites and n anion vacancies, in a cell of 48 formula units, stress-free: the number n changes"], "method": "Plane-wave PAW DFT in our DFT code, with static nuclei, in a neutral periodic cell of 48 formula units, Ga42Be6N46. Structures were searched with the learned potential PET-MAD, which also proposed the steps, and relaxed on r²SCAN+rVV10's forces at the k-point (¼, ¼, ¼). Values in r²SCAN, PBEsol and LDA are each relaxed again in that functional, on its own lattice, and HSE06's are single points on the r²SCAN+rVV10 structures. Energies, gaps and charges are taken on four k-points that include Γ, after a search for lower electronic states, which also tries spin in the main method, and in the others if the gap is narrow. A gap is between the last filled and the first empty level there, a defect's included. The smooth cutoff is centred at 570 eV, or 510 eV in HSE06. The cell's size and c/a are free, and it keeps its hexagonal or cubic shape. The cations are in one fixed quasi-random arrangement. Coordinations are Hoppe's effective ones, with their weighted bond lengths. PET-MAD tried each compensating vacancy or guest anion on each site in turn, separately in each stress-free phase. The layered structure is the wurtzite's own cell, relaxed with each column's mean buckling held at zero, so it needn't be a minimum. Rock salt and zinc blende have a quasi-random arrangement of their own. Two cells' levels are lined up by the mean electrostatic potential at their N atoms. There is no vibrational, surface or interface energy.", "known_errors": ["The checks against measurements give mean differences, for r²SCAN+rVV10 unless another method is named. Our marks were set beforehand. A value's is in brackets, and changes between compositions or stresses have to be within 50% of their size, with 80% going the right way.", "The lattice constant a, against AlScN and GaScN films: 0.8% off on 13 values (mark 1%); the changes are 31% off; 9 of 9 go the right way. This met our marks.", "The ratio c/a, against AlScN, AlBN, GaScN and ZnMgO films: 0.9% off on 20 values (mark 1.5%); the changes are 33% off; 12 of 12 go the right way. This met our marks.", "The HSE06 gap, against AlScN, AlBN, AlYN and ZnMgO films: 12% off on 13 values (mark 10%); the changes are 39% off; 7 of 8 go the right way. This missed our marks.", "The dopant's share past which rock salt is lower than wurtzite, against where it first appears in films: 33% off on 4 values (mark 25%). This missed our marks. It's 49% against 35 to 40% in AlScN, 37% against 58% in ZnMgO, and 19% against 30% in AlCrN.", "Other dopants weren't checked, nor the effects of vacancies or strain.", "VASP's r²SCAN+rVV10 differs by 1% on 7 energies (of 339 meV per formula unit on average).", "In undoped crystals, on 33 energies (of 350 meV per formula unit on average), the differences from the RPA are 3% for r²SCAN+rVV10, 5% for r²SCAN, 9% for PBEsol, 6% for LDA and 4% for HSE06.", "A doped cell's stress-free phases are searched twice, the second time harder. So a lower form may remain.", "Another quasi-random arrangement of the dopants changed 36 energies between phases by 5% on average, and 27 meV per formula unit at most."], "doubts": ["Some of these results are doubtful; see the notes after them."], "energy_over_the_wurtzite_phase_meV_per_formula_unit": {"layered hexagonal (held flat)": {"r²SCAN+rVV10": 448.1, "r²SCAN": 452.5, "PBEsol": 427.7, "LDA": 444.2, "HSE06": 450.1, "methods_agree_on_the_sign": "yes"}, "rock salt": {"r²SCAN+rVV10": 797.9, "LDA": 773.2, "HSE06": 849.3, "methods_agree_on_the_sign": "yes among these, but there is no value in r²SCAN and PBEsol"}, "zinc blende": {"r²SCAN+rVV10": 36.5, "r²SCAN": 37.5, "PBEsol": 32.5, "LDA": 32.4, "HSE06": 43.9, "methods_agree_on_the_sign": "yes"}}, "lowest_of_these": {"r²SCAN+rVV10": "wurtzite", "r²SCAN": "wurtzite", "PBEsol": "wurtzite", "LDA": "wurtzite", "HSE06": "wurtzite"}, "changes": {"from": "GaN, stress-free", "the layered hexagonal (held flat) phase's energy over the wurtzite phase's, in meV per formula unit": {"r²SCAN+rVV10": -42.1, "r²SCAN": -42.9, "PBEsol": -40.4, "LDA": -42.8, "HSE06": -39.6, "methods_agree_on_the_sign": "yes"}, "the rock salt phase's energy over the wurtzite phase's, in meV per formula unit": {"r²SCAN+rVV10": -93.4, "LDA": -107.4, "HSE06": -105.8, "methods_agree_on_the_sign": "yes among these, but there is no value in r²SCAN and PBEsol"}, "the zinc blende phase's energy over the wurtzite phase's, in meV per formula unit": {"r²SCAN+rVV10": 22.8, "r²SCAN": 23.5, "PBEsol": 20.9, "LDA": 21.6, "HSE06": 25.0, "methods_agree_on_the_sign": "yes"}, "the wurtzite phase's gap, in eV": {"r²SCAN+rVV10": -0.91, "r²SCAN": -0.8, "PBEsol": -0.67, "LDA": -0.9, "HSE06": -0.94, "methods_agree_on_the_sign": "yes"}, "the wurtzite phase's last filled and first empty levels, in eV": {"HSE06": [0.04, -0.9]}}, "phases": {"wurtzite": {"search": "PET-MAD relaxed 171 starts, of which 169 kept this phase, and r²SCAN+rVV10 refined 2.", "r²SCAN+rVV10": {"a_A": 3.151, "c_A": 5.129, "c_over_a": 1.627, "mean_u": 0.3765, "least_and_most_buckling_of_a_column_A": [0.36, 0.8], "volume_per_cation_site_A3": 22.06, "by_element": {"Ga": {"coordination": 3.9, "bond_A": 1.937, "bader_charge_e": 1.65}, "Be": {"coordination": 3.2, "bond_A": 1.707, "bader_charge_e": 1.72}, "N": {"coordination": 3.8, "bond_A": 1.898, "bader_charge_e": -1.74}}}, "r²SCAN": {"a_A": 3.159, "c_A": 5.139}, "PBEsol": {"a_A": 3.156, "c_A": 5.139}, "LDA": {"a_A": 3.127, "c_A": 5.095}, "gap_eV": {"r²SCAN+rVV10": 1.46, "r²SCAN": 1.56, "PBEsol": 1.22, "LDA": 1.23, "HSE06": 2.32}, "lowest_sites_found": [{"what": "anion vacancy", "bonded_sites": ["Be", "Be", "Be", "Ga"], "nearest_dopant_A": 1.9, "nearest_vacancy_A": 6.0}, {"what": "anion vacancy", "bonded_sites": ["Be", "Be", "Ga", "Ga"], "nearest_dopant_A": 1.9, "nearest_vacancy_A": 6.0}]}, "layered hexagonal (held flat)": {"r²SCAN+rVV10": {"a_A": 3.276, "c_A": 4.675, "c_over_a": 1.427, "mean_u": 0.5, "least_and_most_buckling_of_a_column_A": [0.0, 0.0], "volume_per_cation_site_A3": 21.72, "by_element": {"Ga": {"coordination": 3.6, "bond_A": 1.939, "bader_charge_e": 1.69}, "Be": {"coordination": 2.5, "bond_A": 1.665, "bader_charge_e": 1.73}, "N": {"coordination": 3.3, "bond_A": 1.884, "bader_charge_e": -1.77}}}, "r²SCAN": {"a_A": 3.274, "c_A": 4.738}, "PBEsol": {"a_A": 3.283, "c_A": 4.679}, "LDA": {"a_A": 3.255, "c_A": 4.626}, "gap_eV": {"r²SCAN+rVV10": 1.14, "r²SCAN": 1.18, "PBEsol": 0.81, "LDA": 0.91, "HSE06": 1.91}, "last_filled_and_first_empty_levels'_shifts_from_the_wurtzite_phase_eV": {"HSE06": [0.44, 0.03]}}, "rock salt": {"search": "PET-MAD relaxed 423 starts, of which 71 kept this phase, and r²SCAN+rVV10 refined 6.", "r²SCAN+rVV10": {"a_A": 4.217, "volume_per_cation_site_A3": 18.75, "by_element": {"Ga": {"coordination": 5.3, "bond_A": 2.073, "bader_charge_e": 1.72}, "Be": {"coordination": 3.1, "bond_A": 1.715, "bader_charge_e": 1.73}, "N": {"coordination": 4.8, "bond_A": 2.01, "bader_charge_e": -1.8}}}, "LDA": {"a_A": 4.195}, "gap_eV": {"r²SCAN+rVV10": 1.76, "LDA": 1.41, "HSE06": 2.49}, "last_filled_and_first_empty_levels'_shifts_from_the_wurtzite_phase_eV": {"HSE06": [0.15, 0.32]}, "lowest_sites_found": [{"what": "anion vacancy", "bonded_sites": ["Be", "Be", "Ga", "Ga", "Ga", "Ga"], "nearest_dopant_A": 2.1, "nearest_vacancy_A": 3.0}, {"what": "anion vacancy", "bonded_sites": ["Be", "Ga", "Ga", "Ga", "Ga", "Ga"], "nearest_dopant_A": 2.1, "nearest_vacancy_A": 3.0}]}, "zinc blende": {"search": "PET-MAD relaxed 171 starts, of which 171 kept this phase, and r²SCAN+rVV10 refined 4.", "r²SCAN+rVV10": {"a_A": 4.449, "volume_per_cation_site_A3": 22.02, "by_element": {"Ga": {"coordination": 3.9, "bond_A": 1.936, "bader_charge_e": 1.63}, "Be": {"coordination": 3.3, "bond_A": 1.728, "bader_charge_e": 1.72}, "N": {"coordination": 3.8, "bond_A": 1.901, "bader_charge_e": -1.72}}}, "r²SCAN": {"a_A": 4.459}, "PBEsol": {"a_A": 4.457}, "LDA": {"a_A": 4.416}, "gap_eV": {"r²SCAN+rVV10": 1.42, "r²SCAN": 1.5, "PBEsol": 1.16, "LDA": 1.19, "HSE06": 2.26}, "last_filled_and_first_empty_levels'_shifts_from_the_wurtzite_phase_eV": {"HSE06": [-0.11, -0.17]}, "lowest_sites_found": [{"what": "anion vacancy", "bonded_sites": ["Be", "Be", "Ga", "Ga"], "nearest_dopant_A": 1.9, "nearest_vacancy_A": 7.0}, {"what": "anion vacancy", "bonded_sites": ["Be", "Be", "Ga", "Ga"], "nearest_dopant_A": 1.9, "nearest_vacancy_A": 7.0}]}}, "r²SCAN+rVV10_structure_of_the_wurtzite_phase": {"cell_A": [[9.454, 0.0, 0.0], [0.0, 10.917, 0.0], [0.0, 0.0, 10.258]], "fractional_positions": {"Ga": "0.0009 0.9981 0.0013; 0.1694 0.2468 0.0028; 0.0007 0.1662 0.2515; 0.1641 0.4179 0.2494; 0.0070 0.9979 0.4998; 0.1741 0.2500 0.4964; 0.9989 0.1614 0.7505; 0.1349 0.4016 0.7602; 0.9953 0.5016 0.0084; 0.1672 0.7498 0.0001; 0.9925 0.6651 0.2541; 0.1689 0.9140 0.2581; 0.0046 0.5010 0.4936; 0.1746 0.7485 0.5048; 0.0035 0.6697 0.7526; 0.1722 0.9171 0.7458; 0.3337 0.9983 0.9997; 0.4995 0.2496 0.9948; 0.3337 0.1588 0.2571; 0.4678 0.4021 0.2588; 0.4962 0.2507 0.5038; 0.3382 0.1654 0.7463; 0.3357 0.5049 0.9848; 0.4993 0.7506 0.0045; 0.3376 0.6683 0.2519; 0.4993 0.9170 0.2577; 0.4919 0.7482 0.5011; 0.4958 0.9170 0.7459; 0.6658 0.0000 0.0021; 0.8342 0.2513 0.0060; 0.6717 0.1711 0.2528; 0.6601 0.9993 0.5000; 0.8343 0.2510 0.4969; 0.6670 0.1664 0.7495; 0.8294 0.4164 0.7412; 0.6633 0.4999 0.9555; 0.8300 0.7494 0.0076; 0.8324 0.9166 0.2527; 0.6632 0.5023 0.4897; 0.8312 0.7499 0.4989; 0.6561 0.6666 0.7438; 0.8315 0.9141 0.7513", "Be": "0.3347 0.9983 0.5024; 0.5361 0.3953 0.7545; 0.3315 0.5026 0.4574; 0.3331 0.7071 0.7657; 0.8724 0.3973 0.2677; 0.6646 0.7071 0.2683", "N": "0.0010 0.9988 0.1906; 0.1707 0.2494 0.1907; 0.0031 0.1676 0.4396; 0.1804 0.4217 0.4403; 0.9999 0.9966 0.6897; 0.1683 0.2496 0.6872; 0.0000 0.1674 0.9402; 0.1639 0.4171 0.9396; 0.9888 0.4936 0.1960; 0.1651 0.7468 0.1898; 0.0019 0.6694 0.4422; 0.1790 0.9181 0.4456; 0.9989 0.5020 0.6851; 0.1783 0.7438 0.6956; 0.9972 0.6661 0.9429; 0.1668 0.9166 0.9370; 0.3338 0.9969 0.1873; 0.5020 0.2503 0.1848; 0.3362 0.1567 0.4439; 0.4864 0.4220 0.4386; 0.3342 0.0024 0.6783; 0.5018 0.2604 0.6921; 0.3337 0.1656 0.9366; 0.4974 0.4136 0.9186; 0.3340 0.5021 0.1763; 0.5111 0.7459 0.1942; 0.3323 0.6528 0.4400; 0.4887 0.9189 0.4451; 0.4852 0.7454 0.6919; 0.3342 0.6712 0.9267; 0.5007 0.9163 0.9378; 0.6664 0.0034 0.1913; 0.8362 0.2626 0.1946; 0.6649 0.1692 0.4405; 0.8351 0.4172 0.4273; 0.6661 0.9998 0.6897; 0.8356 0.2492 0.6870; 0.6690 0.1678 0.9396; 0.8340 0.4163 0.9354; 0.8195 0.7452 0.1963; 0.6635 0.6703 0.4290; 0.8332 0.9189 0.4411; 0.6544 0.4936 0.6874; 0.8302 0.7465 0.6893; 0.6649 0.6678 0.9376; 0.8325 0.9152 0.9411"}}, "notes_on_the_results": {"doubts": ["In r²SCAN, the rock salt phase distorted past our own limit of 0.40 Å rms. It ended 0.80 Å rms from that lattice's sites.", "In PBEsol, the rock salt phase distorted past our own limit of 0.40 Å rms. It ended 0.75 Å rms from that lattice's sites."]}, "run_times": ["one phase's search with PET-MAD, and its r²SCAN+rVV10 relaxations in our DFT code, 6 runs (94 atoms): 362 to 7,426 s each on 8 vCPUs (AMD EPYC, Intel Xeon).", "one route's r²SCAN+rVV10 relaxations and elastic bands in our DFT code, with starts and steps from PET-MAD (94 atoms): 1,571 s on 8 vCPUs (Intel Xeon).", "r²SCAN+rVV10 single points in our DFT code, with a search for lower electronic states and Bader charges (94 atoms): 517 s on 8 vCPUs (AMD EPYC).", "the phases, bands and saddle relaxed again in r²SCAN, in our DFT code, with steps from PET-MAD (94 atoms): 949 s on 8 vCPUs (AMD EPYC).", "r²SCAN single points in our DFT code, with a search for lower electronic states (94 atoms): 105 s on 8 vCPUs (AMD EPYC).", "the phases, bands and saddle relaxed again in PBEsol, in our DFT code, with steps from PET-MAD (94 atoms): 1,154 s on 8 vCPUs (Intel Xeon).", "PBEsol single points in our DFT code, with a search for lower electronic states (94 atoms): 120 s on 8 vCPUs (Intel Xeon).", "the phases, bands and saddle relaxed again in LDA, in our DFT code, with steps from PET-MAD (94 atoms): 855 s on 8 vCPUs (Intel Xeon).", "LDA single points in our DFT code, with a search for lower electronic states (94 atoms): 137 s on 8 vCPUs (Intel Xeon).", "HSE06 single points in our DFT code, with a search for lower electronic states (94 atoms): 5,087 s on 16 vCPUs (Intel Xeon)."]}